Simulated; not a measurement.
{"formula": "FeB2", "space_group": "Pnma", "property": "relaxed structure and formation energy", "method": {"name": "r²SCAN", "program": "dft", "known_error": "On alloys and other crystals with few anions or none in our tests, it missed measured formation enthalpies by 0.05 eV per atom and volumes by 1.5% on average. Its competing phases and elements may have used one too. Put on one zero, their energies agreed within 0.13 meV per atom in nine of ten, but about one magnetic run in fifty ended in another state."}, "notes": ["A learned potential took the relaxation's first steps, and DFT finished it. No distortion of lower symmetry was looked for, except any that an order of spins or orbitals brings, so the crystal may be unstable against one.", "The hull is built from a list of measured and predicted phases of these elements, in the same method. Most of those were relaxed by a learned potential and then loosely by DFT, which in a few left the potential's cell as it was.", "In our tests the cohesive energies of 22 transition metals missed by 0.4 eV per atom on average, and a compound carries its elements' errors in proportion.", "The formation energy is relative to ferromagnetic bcc Fe and α-rhombohedral B.", "The relaxed crystal is itself among the listed phases, one from the Materials Project.", "r²SCAN puts the magnetic metals Cr, Fe and Co too low in energy beside many of their compounds, so one that has been made can seem unstable, most of all where that element is among its competing phases. In our tests, the formation energies of CoSb, Co₂P, Zr₂Co, HfCo₂, FeGe, FeSi and Cr₃Si lay about 0.1 to 0.2 eV per atom above measured ones, but those of Pt's alloys with Cr or Fe (CrPt₃, FePt, FePt₃ and Fe₃Pt) lay about as far below.", "In an intermetallic compound, boride, carbide or silicide of a transition metal, the gap in r²SCAN can be too wide as well as too narrow."], "caution": "Some of these results are doubtful; see the notes after them.", "structure": {"cell": {"a": 4.788, "b": 4.775, "c": 3.714}, "sites": [["Fe", "4c", 0.0194, 0.25, 0.1248], ["B", "8d", 0.1615, 0.0687, 0.607]], "relaxed_in": "r²SCAN", "before_relaxation": {"source": "a calculated one from the Materials Project", "space_group": "Pnma", "cell": {"a": 4.82, "b": 4.808, "c": 3.742}, "sites": [["Fe", "4c", 0.0196, 0.25, 0.124], ["B", "8d", 0.1609, 0.0693, 0.6066]]}}, "values": {"formation_energy_eV_per_atom": -0.137, "energy_above_hull_meV_per_atom": 40, "cohesive_energy_eV_per_atom": 5.82, "band_gap_eV": 0.54, "gap_is_direct": false, "least_direct_gap_eV": 0.78, "density_g_per_cm3": 6.06, "volume_Å3_per_atom": 7.08, "magnetic_order": "none", "dimensions_of_bonding": 3, "is_polar": false, "nearest_neighbours_Å": {"B–B": 1.73, "Fe–B": 2.01}, "neighbours": {"Fe": "10 B at 2.01 to 2.22 Å and 4 Fe at 2.57 Å", "B": "2 B at 1.73 and 1.86 Å and 5 Fe at 2.01 to 2.22 Å"}, "lowest_mixture_of_other_formulas": [{"formula": "FeB", "space_group": "Cmcm", "share_of_atoms": 0.667, "formation_energy_eV_per_atom": -0.265, "structure_is_from": "the Materials Project"}, {"formula": "B", "share_of_atoms": 0.333}], "energy_above_that_mixture_meV_per_atom": 40}, "measured": ["Measured on FeB2 (P6/mmm): volume 8.12 Å³/atom (diffraction)."], "notes_on_the_results": {"notes": ["With a gap as narrow as this crystal's, r²SCAN can put the wrong valley lowest, as it does in Ge.", "Another structure of this formula, one built by analogy with a form of RuB₂, in space group Pmmn, lies 25 meV per atom above the crystal.", "No moments survive from a start with parallel spins.", "The band gap is indirect, from the zone-boundary point k = (0, 0.5, 0.5) to the zone-boundary point k = (0.5, 0, 0.5). The least direct gap lies at the zone-boundary point k = (0, 0.5, 0.5). Here k is in the reciprocal axes of the conventional cell."]}, "run_times": {"relaxation_and_ground_state": ["r²SCAN single point, 2 runs (12 atoms): 6 s (432 k-points) and 9 s (96 k-points, spin-polarised) on 4 vCPUs.", "r²SCAN relaxation (12 atoms, 200 k-points, 6 steps): 20 s on 4 vCPUs (Intel Xeon).", "r²SCAN single point with band energies, 2 runs (12 atoms, 250 k-points): 7 s (bands at 25 k-points) and 17 s (bands at 255 k-points) on 4 vCPUs (Intel Xeon).", "Together these used 3.9 vCPU-minutes."]}}